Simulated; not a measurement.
{"formula": "CaNiSi2", "space_group": "Cmcm", "property": "shifts of the vibrations at Γ with pressure", "method": {"name": "harmonic modes at Γ, from force constants by perturbation theory in r²SCAN, in cells with 2% less and more volume, with the shape and atoms relaxed", "program": "The DFT code, with our own scripts for the modes and their slopes", "known_error": "In our only test on a metal, Sb, the slope was nearly twice the measured one, while in 14 insulators without moments, half of 62 measured slopes, all under 10 cm⁻¹ per GPa, were met within 0.4."}, "notes": ["A Grüneisen parameter is −d ln ν/d ln V, and a slope is that times the frequency over the bulk modulus, both at zero pressure and 0 K.", "In our tests, two codes' Grüneisen parameters differed by up to 0.15 for lines above 170 cm⁻¹, and mostly by up to 0.4 for those from 90 to 150, and none under 90 was compared. For a line near 90 cm⁻¹ that pressure softens fast, they were −5.9 and −4.4.", "In our tests on 20 non-magnetic metals in r²SCAN, 1.5 times the k-points along each axis changed the highest line's Grüneisen parameter by 3% or less in 18, and by 10 and 14% in the other two.", "The k-points can move a metal's low modes far: in our tests a denser mesh raised one by half in one metal, and made a large imaginary one real in another."], "caution": "Some of these results are doubtful; see the notes after them.", "structure": {"cell": {"a": 4.083, "b": 16.766, "c": 3.896}, "sites": [["Ca", "4c", 0, 0.1078, 0.25], ["Ni", "4c", 0, 0.3224, 0.25], ["Si", "4c", 0, 0.4591, 0.25], ["Si", "4c", 0, 0.7507, 0.25]], "relaxed_in": "r²SCAN", "starting_structure": "a calculated one from the Materials Cloud three-dimensional crystals database, as copied in the data set Massive Atomic Diversity"}, "values": {"highest_mode_slope_cm-1_per_GPa": 6.2, "highest_mode_gruneisen_parameter": 1.44, "least_gruneisen_parameter_of_modes_from_50_cm-1": 0.9, "modes": [{"frequency_cm-1": 120, "symmetry": "B1g", "allowed_in": "Raman", "gruneisen_parameter": 1.9, "slope_cm-1_per_GPa": 2.3, "kinetic_energy_and_motion": "Ni 68%, Si 29%; stretches Si–Si"}, {"frequency_cm-1": 150, "symmetry": "B1u", "allowed_in": "infrared", "gruneisen_parameter": 0.9, "slope_cm-1_per_GPa": 1.3, "kinetic_energy_and_motion": "Si 50%, Ni 32%, Ca 19%"}, {"frequency_cm-1": 150, "symmetry": "B3u", "allowed_in": "infrared", "gruneisen_parameter": 1.1, "slope_cm-1_per_GPa": 1.7, "kinetic_energy_and_motion": "Si 45%, Ni 31%, Ca 24%"}, {"frequency_cm-1": 158, "symmetry": "B3g", "allowed_in": "Raman", "gruneisen_parameter": 1.0, "slope_cm-1_per_GPa": 1.5, "kinetic_energy_and_motion": "Ni 76%, Si 22%"}, {"frequency_cm-1": 164, "symmetry": "B1g", "allowed_in": "Raman", "gruneisen_parameter": 1.6, "slope_cm-1_per_GPa": 2.6, "kinetic_energy_and_motion": "Ca 60%, Si 38%"}, {"frequency_cm-1": 187, "symmetry": "B3g", "allowed_in": "Raman", "gruneisen_parameter": 1.76, "slope_cm-1_per_GPa": 3.3, "kinetic_energy_and_motion": "Ca 94%"}, {"frequency_cm-1": 197, "symmetry": "Ag", "allowed_in": "Raman", "gruneisen_parameter": 1.61, "slope_cm-1_per_GPa": 3.2, "kinetic_energy_and_motion": "Ca 99%"}, {"frequency_cm-1": 199, "symmetry": "B2u", "allowed_in": "infrared", "gruneisen_parameter": 1.57, "slope_cm-1_per_GPa": 3.1, "kinetic_energy_and_motion": "Ca 68%, Ni 30%"}, {"frequency_cm-1": 227, "symmetry": "Ag", "allowed_in": "Raman", "gruneisen_parameter": 1.54, "slope_cm-1_per_GPa": 3.5, "kinetic_energy_and_motion": "Ni 93%"}, {"frequency_cm-1": 244, "symmetry": "B1u", "allowed_in": "infrared", "gruneisen_parameter": 1.68, "slope_cm-1_per_GPa": 4.1, "kinetic_energy_and_motion": "Ca 55%, Si 43%"}, {"frequency_cm-1": 247, "symmetry": "B1g", "allowed_in": "Raman", "gruneisen_parameter": 1.3, "slope_cm-1_per_GPa": 3.2, "kinetic_energy_and_motion": "Si 69%, Ca 26%"}, {"frequency_cm-1": 260, "symmetry": "B3u", "allowed_in": "infrared", "gruneisen_parameter": 2.02, "slope_cm-1_per_GPa": 5.3, "kinetic_energy_and_motion": "Si 56%, Ca 24%, Ni 19%; stretches Ni–Si"}, {"frequency_cm-1": 269, "symmetry": "B3u", "allowed_in": "infrared", "gruneisen_parameter": 1.88, "slope_cm-1_per_GPa": 5.1, "kinetic_energy_and_motion": "Si 62%, Ca 26%; stretches Ni–Si"}, {"frequency_cm-1": 279, "symmetry": "B2u", "allowed_in": "infrared", "gruneisen_parameter": 1.78, "slope_cm-1_per_GPa": 5.0, "kinetic_energy_and_motion": "Si 96%; stretches Ni–Si"}, {"frequency_cm-1": 290, "symmetry": "Ag", "allowed_in": "Raman", "gruneisen_parameter": 1.21, "slope_cm-1_per_GPa": 3.5, "kinetic_energy_and_motion": "Si 97%; stretches Ni–Si"}, {"frequency_cm-1": 292, "symmetry": "B1g", "allowed_in": "Raman", "gruneisen_parameter": 2.51, "slope_cm-1_per_GPa": 7.3, "kinetic_energy_and_motion": "Si 64%, Ni 26%; stretches Ni–Si and Si–Si"}, {"frequency_cm-1": 319, "symmetry": "B1u", "allowed_in": "infrared", "gruneisen_parameter": 1.05, "slope_cm-1_per_GPa": 3.4, "kinetic_energy_and_motion": "Si 71%, Ni 28%; stretches Ni–Si"}, {"frequency_cm-1": 337, "symmetry": "B2u", "allowed_in": "infrared", "gruneisen_parameter": 1.46, "slope_cm-1_per_GPa": 4.9, "kinetic_energy_and_motion": "Si 65%, Ni 28%; stretches Ni–Si"}, {"frequency_cm-1": 343, "symmetry": "B3g", "allowed_in": "Raman", "gruneisen_parameter": 1.42, "slope_cm-1_per_GPa": 4.9, "kinetic_energy_and_motion": "Si 74%, Ni 24%; stretches Si–Si and Ni–Si"}, {"frequency_cm-1": 414, "symmetry": "B3g", "allowed_in": "Raman", "gruneisen_parameter": 1.78, "slope_cm-1_per_GPa": 7.4, "kinetic_energy_and_motion": "Si 98%; stretches Si–Si"}, {"frequency_cm-1": 428, "symmetry": "Ag", "allowed_in": "Raman", "gruneisen_parameter": 1.44, "slope_cm-1_per_GPa": 6.2, "kinetic_energy_and_motion": "Si 96%; stretches Ni–Si and Si–Si"}], "bulk_modulus_GPa": 100, "percent_change_of_axes_for_1_percent_of_volume": {"a": 0.47, "b": 0.23, "c": 0.3}}, "ground_state": {"method": "r²SCAN", "program": "dft", "energy_above_hull_meV_per_atom": 0, "magnetic_order": "none"}, "notes_on_the_results": {"notes": ["If it's really a metal, free electrons largely hide the infrared lines.", "A separate calculation of its harmonic spectrum, by frozen waves, found no imaginary mode at its own wavevectors."]}, "run_times": {"this_property": ["r²SCAN relaxation in a fixed cell, 8 runs (8 atoms, 630 k-points): from 9 s (2 steps) to 17 s (4 steps) on 16 vCPUs (AMD EPYC), summing to 99 s.", "r²SCAN DFPT Γ-point phonons with their ground state, 3 runs (8 atoms, 630 k-points): 8.2 to 9.8 min each on 16 vCPUs (AMD EPYC), summing to 27 min.", "Together these used 7.7 vCPU-hours."]}}